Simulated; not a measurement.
{"formula": "CaRuO3", "space_group": "Pnma", "property": "orbital make-up of the electronic states", "method": {"name": "r²SCAN, with Löwdin's projections of the states", "program": "our DFT code", "known_error": "In our tests on 61 crystals, our DFT code and VASP agreed within 0.05 eV on a centre and 1 point on a share nine times in ten, but another choice of orbitals often changes a share by 10 to 60% of itself, and typically moves a centre by 0.1 eV, or by 0.3 for an early metal's d and 0.7 for a metal's p."}, "notes": ["Our DFT code projects the states on free atoms' orbitals, made orthogonal by Löwdin's method, and our own script averages over energy, so counts and shares are approximate.", "A shell's centre is the mean energy of the middle 80% of its filled states, over all its element's atoms, and its marks are the means around their 10% and 90% points. Its count includes its share of the bonds, so a formally empty shell has one too.", "What a shell has below the lowest energy that is counted, as in the 2s bands of N, O and F, is left out, so its count can be short.", "Energies are from the Fermi level, and states are counted down to −12 eV. A shell may have gaps between its marks, so its centre is a mean and needn't be a level. Weight in a distant band can pull a mark far out, and the centre too.", "Densities of states are of both spins, and are converged to about 5%, except beside narrow peaks and in dips. Those at the Fermi level are averaged over about 0.1 eV, so beside a steep edge they take in its tail.", "The rest of the states lies in shells that aren't named, such as most elements' outer s, or in no orbital, as between the atoms. Most metals' empty p shells aren't projected on, so their neighbours' counts and shares take in part of that weight.", "The empty d shell of Ca is projected on for the shares, and not for the counts.", "The d shell of Ca is wide enough to take in part of the neighbours' states, so its weight at the Fermi level can be too high.", "The remaining notes are on the crystal's structure and ground state.", "Without a U, r²SCAN can turn an insulating oxide or halide with moments into a metal.", "r²SCAN can give a metal moments that are too large, or that the real one lacks, and can choose the wrong order."], "caution": "The crystal's structure or ground state is in some doubt; see the notes after the results.", "structure": {"cell": {"a": 5.548, "b": 7.655, "c": 5.338}, "sites": [["Ca", "4c", 0.0599, 0.25, 0.4836], ["Ru", "4a", 0, 0, 0], ["O", "4c", 0.4735, 0.25, 0.5963], ["O", "8d", 0.2024, 0.5482, 0.6976]], "relaxed_in": "r²SCAN", "starting_structure": "a measured one from the Crystallography Open Database"}, "values": {"filled_shells": {"Ru 4d": {"electrons_per_atom": 5.9, "centre_eV": -4.05, "lower_mark_eV": -7.3, "upper_mark_eV": -0.6}, "O 2p": {"electrons_per_atom": 5.0, "centre_eV": -4.49, "lower_mark_eV": -7.0, "upper_mark_eV": -2.1}}, "states_at_the_fermi_level_per_eV_per_atom": 0.37, "mean_states_per_eV_per_atom_in_ranges_from_the_fermi_level": {"−1.5 to 0 eV": 0.41, "−0.3 to 0 eV": 0.25, "0 to 0.3 eV": 0.37, "0 to 1.5 eV": 0.31}, "shares_at_the_fermi_level_percent": {"Ru 4d": 68, "O 2p": 28, "Ca 3d": 2, "the rest": 3}, "states_at_the_fermi_level_per_eV_per_atom_of_its_element": {"Ca 3d": 0.032, "Ru 4d": 1.25, "O 2p": 0.17}}, "ground_state": {"method": "r²SCAN", "program": "our DFT code", "energy_above_hull_meV_per_atom": 0, "magnetic_order": "ferromagnetic"}, "notes_on_the_results": {"notes": ["Within 1.5 eV of the Fermi level the density of states, per eV and atom and averaged over about 0.1 eV, is highest (0.59) at −1.35 eV. It stays above half of that from −1.58 to −0.53 eV. Within 1.5 eV of the Fermi level it is lowest (0.14) at +1.45 eV.", "The remaining notes are on the crystal's structure and ground state.", "The ground state leaves out spin–orbit coupling, which is strong on Ru, and can change or remove the moments, and with them the order and any gap."]}, "run_times": {"this_property": ["Our DFT code, r²SCAN single point with density of states, 2 runs (20 atoms, 245 k-points, 1,296-point k-mesh for the density of states, spin-polarised): 86 s to 2.2 min each on 16 vCPUs.", "Of these, the runs added for the analysis of the shells used 36 vCPU-minutes.", "Of these, the runs added for the analysis of the Fermi level used 23 vCPU-minutes."]}}